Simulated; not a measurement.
{"formula": "NiRuRh2", "space_group": "P4/mmm", "property": "relaxed structure and formation energy", "method": {"name": "r²SCAN", "program": "dft", "known_error": "On magnetic metals in our tests, it missed measured formation enthalpies by 0.08 eV per atom and volumes by 2% on average. Its competing phases and elements may have used any of our builds. Put on one zero, their energies agreed within 0.13 meV per atom in nine of ten, but about one magnetic run in fifty ended in another state."}, "notes": ["A learned potential took the relaxation's first steps, and DFT finished it. No distortion of lower symmetry was looked for, except any that an order of spins or orbitals brings, so the crystal may be unstable against one.", "The hull is built from a list of measured and predicted phases of these elements, in the same method. Most of those were relaxed by a learned potential and then loosely by DFT, which in a few left the potential's cell as it was.", "In our tests the cohesive energies of 22 transition metals missed by 0.4 eV per atom on average, and a compound carries its elements' errors in proportion.", "The states at the Fermi level are averaged over about 0.1 eV.", "The formation energy is relative to ferromagnetic fcc Ni, hcp Ru and fcc Rh.", "Our list of phases has no other structure of this formula, so none was compared.", "r²SCAN can give a metal moments that are too large, or that the real one lacks, and can choose the wrong order."], "values": {"formation_energy_eV_per_atom": 0.039, "energy_above_hull_meV_per_atom": 44, "cohesive_energy_eV_per_atom": 5.42, "band_gap_eV": 0.0, "states_at_fermi_level_per_eV_per_atom": 1.06, "unenhanced_sommerfeld_coefficient_mJ_per_K2_per_mol_of_atoms": 2.49, "density_g_per_cm3": 11.69, "volume_Å3_per_atom": 12.98, "magnetic_order": "ferromagnetic", "kind_of_order_is_decided_in_this_method": true, "net_moment_μB_per_formula_unit": 1.17, "dimensions_of_bonding": 3, "is_polar": false, "nearest_neighbours_Å": {"Ni–Rh": 2.6, "Ru–Rh": 2.65}, "neighbours": {"Ni": "8 Rh at 2.60 Å and 4 Ni at 2.67 Å [cuboctahedron]", "Ru": "8 Rh at 2.65 Å and 4 Ru at 2.67 Å [cuboctahedron]", "Rh": "4 Ni at 2.60 Å, 4 Ru at 2.65 Å and 4 Rh at 2.67 Å [cuboctahedron]"}, "shortest_distances_of_other_pairs_Å": {"Ni–Ru": 3.65}, "lowest_mixture_of_other_formulas": [{"formula": "RuRh", "space_group": "P-3m1", "share_of_atoms": 0.446, "formation_energy_eV_per_atom": -0.008, "structure_is_from": "Alexandria"}, {"formula": "Ni4Rh", "space_group": "I4/m", "share_of_atoms": 0.312, "formation_energy_eV_per_atom": -0.002, "structure_is_from": "Alexandria"}, {"formula": "RuRh8", "space_group": "I4/mmm", "share_of_atoms": 0.241, "formation_energy_eV_per_atom": -0.002, "structure_is_from": "Alexandria"}], "energy_above_that_mixture_meV_per_atom": 44}, "structure": {"cell": {"a": 2.665, "c": 7.306}, "sites": [["Ni", "1a", 0, 0, 0], ["Ru", "1b", 0, 0, 0.5], ["Rh", "2h", 0.5, 0.5, 0.2445]], "relaxed_in": "r²SCAN", "before_relaxation": {"source": "a calculated one from the Alexandria database", "space_group": "P4/mmm", "cell": {"a": 2.697, "c": 7.377}, "sites": [["Ni", "1a", 0, 0, 0], ["Ru", "1b", 0, 0, 0.5], ["Rh", "2h", 0.5, 0.5, 0.2447]]}}, "run_times": {"relaxation_and_ground_state": ["The learned potential PET-OMat, first guess at the structure, which DFT may not use (4 atoms): 11 s on 4 vCPUs (AMD EPYC).", "r²SCAN single point, 10 runs: from 6 s (4 atoms, 196 k-points, spin-polarised) to 17 s (8 atoms, 486 k-points, spin-polarised, light settings) on 4 vCPUs (Intel Xeon), summing to 97 s.", "r²SCAN single point, 3 runs (spin-polarised): from 15 s (16 atoms, 256 k-points, light settings) to 25 s (8 atoms, 1,944 k-points) on 16 vCPUs, summing to 57 s.", "r²SCAN relaxation (4 atoms, 726 k-points, spin-polarised, 5 steps): 13 s on 4 vCPUs (Intel Xeon).", "r²SCAN relaxation, 2 runs (spin-polarised): 13 s (4 atoms, 3,888 k-points, 6 steps) and 54 s (8 atoms, 1,944 k-points, 4 steps) on 16 vCPUs.", "r²SCAN single point, 2 runs (8 atoms, spin-polarised, light settings): 43 s (432 k-points) and 78 s (512 k-points) on 4 vCPUs (Intel Xeon).", "r²SCAN single point (16 atoms, 384 k-points, spin-polarised, light settings): 79 s on 16 vCPUs (AMD EPYC).", "r²SCAN single point with band energies (4 atoms, 3,888 k-points, bands at 355 k-points, spin-polarised): 11 s on 16 vCPUs (Intel Xeon).", "Together these used 73 vCPU-minutes."]}}